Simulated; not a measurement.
{"material": "amorphous Zr₅₅Al₄₅ oxide", "family": "amorphous high-κ oxides", "design": {"base": "Zr", "second": "Al", "second_percent": 45, "third": null, "third_percent": 0, "fourth": null, "fourth_percent": 0, "nitrogen": 0}, "nominal_atomic_percent": {"Al": 16.22, "O": 63.96, "Zr": 19.82}, "method": "One cell of this glass, which learned potentials quenched from the melt and DFT then relaxed. One cell's values scatter about the glass's. Springs kept the hot anions from pairing. So fast a quench leaves more disorder than a real glass has, and the composition may really crystallise or unmix. VASP then calculated the cells in r²SCAN+rVV10 at one k-point, without spin. A cell counts as relaxed if no force is over 0.15 eV/Å. A learned potential proposes how the ions follow a strain or a field, and directions in which it slides are pinned. That can leave one cell's modulus a fifth too high. The moduli are Voigt's averages, an upper bound. Neighbours are counted within 1.32 times the cation's usual distance to its three nearest anions, and their means are over the cations. The mean bond length averages each kind of bond's median. The formation energy is from the elements' crystals and molecules, whose runs had their own cutoff and k-meshes, with no correction. The electrons' responses are plain r²SCAN's. The spectrum is of independent electrons on a finer mesh, with the empty bands raised by HSE06's shift. Tauc's line is fitted where α is 30,000 to 200,000 per cm, and no gap is given where it ends well below the cells' lowest transitions. The index is at 633 nm, from ε∞ in a finite field, with that spectrum's dispersion.", "check_against_measurements": {"summary": "Against measurements on dense films and bulk glasses of oxides and oxynitrides, this method's mean error, and its root-mean-square error in a change, were: density 1% low and 5% (45 cases); Young's modulus 18% low and 21% (29 cases); index 1% high and 3% (34 cases); dielectric constant κ 3% low and 37% (76 cases); Tauc gap 13% low and 23% (31 cases, and 1 with no value). Over amorphous materials of all sorts, they were 1% high and 2% for 50 bond lengths, and 1% high and 13% for 53 coordination numbers. No formation energy or thermal conductivity was compared.", "properties": {"density": {"bar": "met", "least_change_taken_as_resolved": "12%"}, "Young's modulus": {"bar": "missed, with an error in a change of 21% (23% among films), against a bar of 11% and 64% for predicting no change", "least_change_taken_as_resolved": "26%"}, "refractive index": {"bar": "missed, with an error in a change of 4.1% among films, against a bar of 3.5% and 19% for predicting no change", "least_change_taken_as_resolved": "7%"}, "dielectric constant κ": {"bar": "missed, with an error in a change of 37% (45% among films), against a bar of 15% and 90% for predicting no change", "least_change_taken_as_resolved": "57%"}, "Tauc gap": {"bar": "missed, with an error in a change of 23%, against a bar of 9% and 39% for predicting no change", "least_change_taken_as_resolved": "26%"}, "mean bond length": {"bar": "missed, with an error in a change of 2.7% among films, against a bar of 2% and 22% for predicting no change", "least_change_taken_as_resolved": "4%"}, "mean coordination number": {"bar": "missed, with an error in a change of 13% (15% among films), against a bar of 10% and 69% for predicting no change", "least_change_taken_as_resolved": "17%"}}}, "known_limit": "In the comparison with measurements, five of nine films with much La or Zr had a calculated κ of 1.6 to 1.8 times the measured one, though two of LaLuO₃ had a third too little. So a rise in κ that comes from adding either may not be real.", "atoms_in_the_cell": {"Al": 16, "O": 64, "Zr": 20}, "density_g_per_cm3": 4.652, "youngs_modulus_gpa": 146.503, "mean_coordination": 5.667, "mean_bond_length_angstrom": 2.019, "formation_energy_ev_per_atom": -3.473, "static_dielectric_constant": 16.471, "refractive_index": 1.997, "tauc_gap_ev": 5.275, "bulk_modulus_gpa": 131.17, "shear_modulus_gpa": 55.753, "electronic_dielectric_constant": 3.877, "hse06_gap_between_levels_at_gamma_ev": 5.191, "failures": [], "structure_from_the_learned_potential": {"cubic_cell_side_angstrom": 10.557, "positions_angstrom": {"Al": [[1.847, 5.507, 3.304], [7.907, 4.921, 4.438], [1.0, 7.516, 5.435], [9.791, 9.205, 6.579], [0.0, 2.446, 10.442], [5.71, 9.937, 5.591], [3.011, 2.602, 4.326], [2.945, 5.922, 6.655], [7.648, 9.478, 8.344], [0.22, 9.811, 3.967], [6.202, 2.479, 4.006], [7.149, 0.871, 0.385], [3.311, 8.284, 3.958], [9.643, 4.74, 1.743], [0.258, 5.162, 8.526], [6.213, 7.232, 4.45]], "O": [[0.977, 1.095, 3.282], [6.62, 10.326, 9.684], [4.761, 7.257, 3.472], [8.692, 8.866, 9.756], [9.779, 2.589, 5.329], [6.794, 7.149, 9.151], [1.777, 9.144, 4.568], [6.566, 2.461, 10.509], [0.73, 3.927, 9.835], [0.186, 0.129, 5.857], [8.414, 8.173, 7.228], [9.939, 3.023, 1.428], [4.412, 1.953, 7.897], [3.657, 6.844, 7.969], [10.017, 8.424, 4.99], [0.496, 3.613, 7.322], [0.933, 8.555, 7.114], [6.98, 5.996, 3.419], [3.558, 4.298, 6.571], [8.946, 10.509, 7.596], [8.833, 5.5, 5.822], [8.34, 5.371, 0.747], [2.725, 2.616, 0.655], [4.427, 8.606, 9.758], [4.045, 9.558, 5.236], [9.724, 7.765, 1.203], [5.957, 0.556, 1.708], [1.11, 5.896, 6.908], [0.762, 6.607, 9.46], [1.268, 1.245, 8.025], [9.228, 0.056, 3.72], [0.693, 0.906, 0.326], [2.806, 7.014, 5.322], [6.939, 3.663, 5.144], [9.283, 4.338, 3.464], [6.109, 4.842, 8.282], [3.112, 9.769, 7.906], [5.683, 6.924, 0.846], [2.988, 6.662, 0.128], [4.071, 0.489, 0.14], [9.282, 2.238, 9.231], [4.75, 4.542, 0.374], [3.509, 9.432, 2.301], [0.782, 5.395, 1.695], [7.02, 8.801, 1.738], [3.101, 4.439, 8.999], [6.229, 0.771, 4.656], [1.737, 3.895, 4.226], [2.237, 7.231, 2.84], [6.107, 9.853, 7.311], [0.554, 6.131, 4.367], [4.672, 2.854, 4.9], [3.533, 1.721, 2.832], [7.699, 1.962, 3.112], [3.278, 4.891, 2.418], [6.201, 6.398, 5.986], [1.434, 9.034, 10.356], [8.98, 5.105, 8.478], [6.754, 8.883, 4.585], [5.699, 3.504, 2.578], [2.496, 1.788, 5.824], [8.631, 0.443, 1.16], [0.698, 9.448, 2.17], [7.203, 2.582, 7.577]], "Zr": [[2.146, 8.008, 8.789], [5.533, 3.455, 6.683], [2.203, 0.529, 1.747], [4.708, 2.427, 1.143], [7.84, 7.342, 0.434], [7.641, 6.358, 7.356], [7.371, 10.365, 3.16], [0.078, 4.512, 5.469], [10.039, 1.639, 7.187], [10.029, 9.766, 0.426], [2.236, 10.387, 6.206], [4.861, 6.258, 9.548], [1.229, 7.48, 1.191], [7.684, 3.562, 9.151], [5.03, 9.191, 1.044], [2.516, 2.89, 7.805], [5.183, 5.494, 2.257], [9.664, 2.092, 3.321], [2.439, 4.593, 0.341], [4.718, 0.02, 8.757]]}}, "structure_relaxed_by_dft": {"cubic_cell_side_angstrom": 10.54, "positions_angstrom": {"Al": [[1.839, 5.485, 3.293], [7.906, 4.917, 4.419], [0.996, 7.516, 5.416], [9.761, 9.198, 6.558], [10.533, 2.435, 10.42], [5.697, 9.927, 5.593], [3.005, 2.591, 4.312], [2.946, 5.913, 6.64], [7.627, 9.455, 8.339], [0.222, 9.809, 3.954], [6.199, 2.476, 4.001], [7.14, 0.867, 0.39], [3.302, 8.274, 3.954], [9.628, 4.728, 1.726], [0.257, 5.153, 8.515], [6.207, 7.222, 4.443]], "O": [[0.981, 1.085, 3.281], [6.606, 10.296, 9.686], [4.758, 7.258, 3.458], [8.685, 8.842, 9.735], [9.76, 2.594, 5.32], [6.784, 7.147, 9.127], [1.766, 9.125, 4.558], [6.548, 2.451, 10.493], [0.722, 3.918, 9.823], [0.172, 0.137, 5.839], [8.39, 8.166, 7.205], [9.929, 3.012, 1.424], [4.402, 1.943, 7.887], [3.656, 6.837, 7.951], [9.993, 8.413, 4.971], [0.488, 3.614, 7.323], [0.918, 8.543, 7.105], [6.977, 5.996, 3.404], [3.55, 4.291, 6.551], [8.915, 10.498, 7.588], [8.823, 5.5, 5.807], [8.322, 5.329, 0.711], [2.713, 2.611, 0.651], [4.422, 8.589, 9.744], [4.032, 9.552, 5.23], [9.714, 7.732, 1.182], [5.947, 0.547, 1.706], [1.115, 5.889, 6.904], [0.782, 6.582, 9.461], [1.262, 1.247, 8.007], [9.211, 0.06, 3.716], [0.698, 0.902, 0.307], [2.808, 7.018, 5.32], [6.936, 3.666, 5.126], [9.275, 4.338, 3.447], [6.099, 4.835, 8.287], [3.093, 9.757, 7.899], [5.68, 6.909, 0.843], [2.998, 6.656, 0.141], [4.051, 0.479, 0.155], [9.254, 2.235, 9.221], [4.737, 4.525, 0.373], [3.488, 9.409, 2.299], [0.78, 5.382, 1.693], [7.024, 8.778, 1.745], [3.094, 4.443, 8.977], [6.221, 0.777, 4.666], [1.721, 3.877, 4.213], [2.241, 7.205, 2.848], [6.087, 9.834, 7.311], [0.559, 6.126, 4.363], [4.665, 2.844, 4.893], [3.534, 1.711, 2.824], [7.685, 1.953, 3.105], [3.27, 4.866, 2.415], [6.173, 6.37, 5.972], [1.453, 9.026, 10.347], [8.969, 5.111, 8.464], [6.74, 8.871, 4.596], [5.695, 3.5, 2.579], [2.485, 1.78, 5.808], [8.629, 0.452, 1.156], [0.688, 9.429, 2.16], [7.204, 2.602, 7.561]], "Zr": [[2.151, 8.0, 8.776], [5.535, 3.453, 6.668], [2.214, 0.525, 1.718], [4.703, 2.43, 1.142], [7.832, 7.317, 0.428], [7.628, 6.346, 7.34], [7.358, 10.347, 3.162], [0.086, 4.514, 5.47], [10.0, 1.647, 7.173], [10.016, 9.748, 0.422], [2.222, 10.368, 6.198], [4.849, 6.238, 9.524], [1.238, 7.476, 1.197], [7.666, 3.577, 9.163], [5.025, 9.149, 1.057], [2.52, 2.881, 7.788], [5.172, 5.488, 2.254], [9.659, 2.088, 3.31], [2.428, 4.59, 0.335], [4.702, 0.011, 8.757]]}}, "run_times": ["melt and quench on the learned potential PET-MAD-S 1.6 (with VASP's single points, to correct its pressure), 6 runs (97 to 100 atoms): 2,886 to 7,172 s each on 4 vCPUs (AMD EPYC, Intel Xeon).", "r²SCAN+rVV10 relaxation in VASP, 6 runs (97 to 100 atoms): 201 to 781 s each on 16 vCPUs (AMD EPYC, Intel Xeon).", "r²SCAN response to a field in VASP, 4 runs (97 to 100 atoms): 798 to 1,561 s each on 16 vCPUs (AMD EPYC, Intel Xeon).", "r²SCAN+rVV10 force constants in VASP, 4 runs (97 to 100 atoms): 382 to 713 s each on 16 vCPUs (AMD EPYC, Intel Xeon).", "r²SCAN+rVV10 elastic constants in VASP, 6 runs (97 to 100 atoms): 683 to 1,065 s each on 16 vCPUs (AMD EPYC, Intel Xeon).", "HSE06 levels in VASP, 4 runs (97 to 100 atoms): 135 to 319 s each on 16 vCPUs (AMD EPYC, Intel Xeon).", "r²SCAN optical spectrum in VASP, 4 runs (97 to 100 atoms): 647 to 980 s each on 16 vCPUs (AMD EPYC)."]}